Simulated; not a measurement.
{"formula": "C10H10FeN4O10", "space_group": "P-1", "property": "orbital make-up of the electronic states", "method": {"name": "r²SCAN+rVV10, with Löwdin's projections of the states", "program": "our DFT code", "known_error": "In our tests on 61 crystals, our DFT code and VASP agreed within 0.05 eV on a centre and 1 point on a share nine times in ten, but another choice of orbitals often changes a share by 10 to 60% of itself, and typically moves a centre by 0.1 eV, or by 0.3 for an early metal's d and 0.7 for a metal's p."}, "notes": ["Our DFT code projects the states on free atoms' orbitals, made orthogonal by Löwdin's method, and our own script averages over energy, so counts and shares are approximate.", "A shell's centre is the mean energy of the middle 80% of its filled states, over all its element's atoms, and its marks are the means around their 10% and 90% points. Its count includes its share of the bonds, so a formally empty shell has one too.", "Energies are from the valence-band top, and states are counted down to −12 eV. A shell may have gaps between its marks, so its centre is a mean and needn't be a level. Weight in a distant band can pull a mark far out, and the centre too.", "The shares of the highest filled and the lowest empty state are means over any states that are degenerate with them. Those within 0.3 eV can differ, since a flatter band nearby can outweigh that state.", "The rest of the states lies in shells that aren't named, such as most elements' outer s, or in no orbital, as between the atoms. Most metals' empty p shells aren't projected on, so their neighbours' counts and shares take in part of that weight.", "The remaining notes are on the crystal's structure and ground state.", "Without a U, the gap in r²SCAN+rVV10 of a compound with moments on an open d shell can be several times too narrow.", "r²SCAN+rVV10 can choose the wrong magnetic order, or give one to a crystal that really has none."], "caution": "Some of these results are doubtful; see the notes after them.", "structure": {"cell": {"a": 4.799, "b": 6.392, "c": 12.145, "alpha": 75.37, "beta": 85.2, "gamma": 69.09}, "sites": [["Fe", "1a", 0, 0, 0], ["C", "2i", 0.0947, 0.8535, 0.7851], ["C", "2i", 0.0857, 0.2768, 0.1469], ["C", "2i", 0.1808, 0.7587, 0.5843], ["C", "2i", 0.1992, 0.8688, 0.6746], ["C", "2i", 0.3224, 0.0981, 0.7527], ["O", "2i", 0.025, 0.6211, 0.6055], ["O", "2i", 0.1523, 0.247, 0.0478], ["O", "2i", 0.1663, 0.4056, 0.1908], ["O", "2i", 0.3031, 0.7965, 0.4927], ["O", "2i", 0.378, 0.7294, 0.0767], ["N", "2i", 0.1748, 0.997, 0.8323], ["N", "2i", 0.3407, 0.0255, 0.6571], ["H", "2i", 0.0589, 0.3925, 0.3141], ["H", "2i", 0.334, 0.5874, 0.111], ["H", "2i", 0.4205, 0.2199, 0.7631], ["H", "2i", 0.4466, 0.0815, 0.5845], ["H", "2i", 0.5603, 0.701, 0.0302]], "relaxed_in": "r²SCAN+rVV10", "starting_structure": "a measured one from the Crystallography Open Database"}, "values": {"filled_shells": {"Fe 3d": {"electrons_per_atom": 6.2, "centre_eV": -2.91, "lower_mark_eV": -6.2, "upper_mark_eV": -0.2}, "C 2p": {"electrons_per_atom": 1.8, "centre_eV": -7.39, "lower_mark_eV": -9.9, "upper_mark_eV": -3.3}, "O 2p": {"electrons_per_atom": 4.5, "centre_eV": -6.08, "lower_mark_eV": -9.8, "upper_mark_eV": -3.8}, "N 2p": {"electrons_per_atom": 3.0, "centre_eV": -6.8, "lower_mark_eV": -10.0, "upper_mark_eV": -4.2}, "H 1s": {"electrons_per_atom": 0.3, "centre_eV": -9.32, "lower_mark_eV": -11.2, "upper_mark_eV": -6.5}}, "shares_within_0.3_eV_of_the_valence_band_top_percent": {"Fe 3d": 96, "C 2p": 1, "O 2p": 1, "the rest": 2}, "shares_within_0.3_eV_of_the_conduction_band_bottom_percent": {"C 2p": 53, "O 2p": 27, "N 2p": 12, "Fe 3d": 4, "the rest": 3}, "shares_of_the_highest_filled_state_percent": {"Fe 3d": 96, "C 2p": 1, "O 2p": 1, "the rest": 2}, "shares_of_the_lowest_empty_state_percent": {"C 2p": 56, "O 2p": 28, "N 2p": 13, "the rest": 4}, "other_spins_edge_below_the_valence_band_top_eV": 1.4, "other_spins_edge_above_the_conduction_band_bottom_eV": 0.01, "top_and_bottom_have_opposite_spins": true}, "ground_state": {"method": "r²SCAN+rVV10", "program": "our DFT code", "energy_above_hull_meV_per_atom": 119, "magnetic_order": "ferromagnetic", "kind_of_order_is_decided_in_this_method": false}, "notes_on_the_results": {"notes": ["What a shell has below the lowest energy that is counted, as in the 2s bands of N, O and F, is left out, so its count can be short. That limit may run through a band here, so the marks and centres of H 1s may depend on it.", "The remaining notes are on the crystal's structure and ground state.", "Its volume ends 7% smaller than in the measured structure from which it began. The calculation leaves out thermal and zero-point expansion.", "The magnetic order is undecided, since the lowest states are too close to rank with confidence."]}, "run_times": {"this_property": ["Our DFT code, r²SCAN+rVV10 single point with density of states, 2 runs (35 atoms, 650-point k-mesh for the density of states, spin-polarised): 3.2 min (105 k-points) and 5.5 min (252 k-points) on 16 vCPUs (AMD EPYC)."]}}